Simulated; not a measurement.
{"formula": "Cs2BaCu2Cl6", "space_group": "C2/m", "property": "band gap", "method": {"name": "HSE06, without phonons or spin–orbit coupling, but for the values that name the coupling", "program": "dft"}, "notes": ["Coordinates of k are in the reciprocal axes of the conventional cell.", "The remaining notes are on the crystal's structure and ground state.", "r²SCAN binds monovalent Cu in halides too weakly against divalent Cu and the metal, by 0.3 to 0.5 eV for each Cu atom in our tests against measurement. So it makes the real CuCl, CuBr and CuI unstable, and halides with less Cu too stable."], "caution": "The crystal's structure or ground state is in some doubt; see the notes after the results.", "structure": {"cell": {"a": 13.203, "b": 7.578, "c": 8.048, "beta": 120.04}, "sites": [["Cs", "4i", 0.2281, 0, 0.7119], ["Ba", "2a", 0, 0, 0], ["Cu", "4i", 0.4545, 0, 0.3121], ["Cl", "4i", 0.2608, 0, 0.1763], ["Cl", "8j", 0.0492, 0.2542, 0.3186]], "relaxed_in": "r²SCAN+rVV10", "starting_structure": "a calculated one from the Alexandria database"}, "values": {"band_gap_eV": 4.18, "gap_type": "indirect", "valence_top_at": "zone-boundary point k = (0, 0, 0.5)", "conduction_bottom_at": "Γ", "least_direct_gap_eV": 4.24, "least_direct_gap_at": "Γ", "band_gap_with_spin_orbit_eV": 4.15}, "ground_state": {"method": "r²SCAN+rVV10", "program": "dft", "energy_above_hull_meV_per_atom": 76, "band_gap_eV": 2.79, "magnetic_order": "none"}, "notes_on_the_results": {"notes": ["The gap with spin–orbit coupling is HSE06's, less the 0.03 eV that the coupling takes from the gap in r²SCAN on this structure.", "The remaining notes are on the crystal's structure and ground state.", "The crystal's relaxation moved far from the starting structure."], "on_the_method": {"known_error": "In our tests on ten ionic halides to which it gave 4 to 6 eV, HSE06 was 1.1 to 2.6 eV narrower than the measured band gap."}}, "run_times": {"this_property": ["HSE06 single point with band energies (11 atoms, 3×3×3 k-mesh, bands at 5 k-points): 25 s on 16 vCPUs (Intel Xeon).", "r²SCAN single point, 2 runs (11 atoms): 15 s (120 k-points) and 18 s (3×3×3 k-mesh) on 4 vCPUs.", "r²SCAN single point with band energies (11 atoms, 3×3×3 k-mesh, bands at 76 k-points): 19 s on 16 vCPUs (Intel Xeon).", "r²SCAN single point with band energies (11 atoms, 3×3×3 k-mesh, bands at 21 k-points): 18 s on 4 vCPUs (Intel Xeon).", "r²SCAN+SOC single point with band energies (11 atoms, 3×3×3 k-mesh, with a search for the band edges over many further k-points): 18 s on 16 vCPUs (Intel Xeon).", "Together these used 20 vCPU-minutes.", "Of these, the runs added for a study of the band edges with spin–orbit coupling (methods run: r²SCAN, r²SCAN+SOC) used 13 vCPU-minutes.", "A calculation may also rest on runs that weren't added for it."]}}